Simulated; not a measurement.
{"formula": "Ba2NiPt", "space_group": "R3m", "property": "orbital make-up of the electronic states", "method": {"name": "r²SCAN+rVV10, with Löwdin's projections of the states", "program": "our DFT code", "known_error": "In our tests on 61 crystals, our DFT code and VASP agreed within 0.05 eV on a centre and 1 point on a share nine times in ten, but another choice of orbitals often changes a share by 10 to 60% of itself, and typically moves a centre by 0.1 eV, or by 0.3 for an early metal's d and 0.7 for a metal's p."}, "notes": ["Our DFT code projects the states on free atoms' orbitals, made orthogonal by Löwdin's method, and our own script averages over energy, so counts and shares are approximate.", "A shell's centre is the mean energy of the middle 80% of its filled states, over all its element's atoms, and its marks are the means around their 10% and 90% points. Its count includes its share of the bonds, so a formally empty shell has one too.", "Energies are from the Fermi level, and states are counted down to −12 eV, or −17 for Ba 5p. A shell may have gaps between its marks, so its centre is a mean and needn't be a level. Weight in a distant band can pull a mark far out, and the centre too.", "Densities of states are of both spins, and are converged to about 5%, except beside narrow peaks and in dips. Those at the Fermi level are averaged over about 0.1 eV, so beside a steep edge they take in its tail.", "The rest of the states lies in shells that aren't named, such as most elements' outer s, or in no orbital, as between the atoms. Most metals' empty p shells aren't projected on, so their neighbours' counts and shares take in part of that weight.", "The empty d shell of Ba is projected on for the shares, and not for the counts.", "The d shell of Ba is wide enough to take in part of the neighbours' states, so its weight at the Fermi level can be too high.", "These states are calculated without spin–orbit coupling, which would split Ba 5p and Pt 5d."], "caution": "The crystal's structure or ground state is in some doubt; see the notes after the results.", "values": {"filled_shells": {"Ba 5p": {"electrons_per_atom": 6.0, "centre_eV": -14.06, "lower_mark_eV": -14.3, "upper_mark_eV": -13.9}, "Ni 3d": {"electrons_per_atom": 9.0, "centre_eV": -1.54, "lower_mark_eV": -3.4, "upper_mark_eV": -0.7}, "Pt 5d": {"electrons_per_atom": 9.3, "centre_eV": -3.42, "lower_mark_eV": -4.2, "upper_mark_eV": -1.8}}, "states_at_the_fermi_level_per_eV_per_atom": 0.47, "mean_states_per_eV_per_atom_in_ranges_from_the_fermi_level": {"−1.5 to 0 eV": 1.26, "−0.3 to 0 eV": 0.53, "0 to 0.3 eV": 0.85, "0 to 1.5 eV": 0.91}, "shares_at_the_fermi_level_percent": {"Ba 5d": 49, "Ni 3d": 19, "Pt 5d": 8, "the rest": 25}, "states_at_the_fermi_level_per_eV_per_atom_of_its_element": {"Ba 5d": 0.45, "Ni 3d": 0.35, "Pt 5d": 0.14}}, "structure": {"cell": {"a": 4.339, "c": 25.281}, "sites": [["Ba", "3a", 0, 0, 0], ["Ba", "3a", 0, 0, 0.1633], ["Ni", "3a", 0, 0, 0.4148], ["Pt", "3a", 0, 0, 0.7485]], "relaxed_in": "r²SCAN+rVV10", "starting_structure": "a calculated one from the Alexandria database"}, "ground_state": {"method": "r²SCAN+rVV10", "program": "our DFT code", "energy_above_hull_meV_per_atom": 88, "magnetic_order": "ferromagnetic", "kind_of_order_is_decided_in_this_method": false}, "notes_on_the_results": {"notes": ["Within 1.5 eV of the Fermi level the density of states, per eV and atom and averaged over about 0.1 eV, is highest (2.39) at −1.20 eV. It stays above half of that from −1.93 to −0.73 eV, which reaches beyond those 1.5 eV. Within 1.5 eV of the Fermi level it is lowest (0.46) at −0.05 eV.", "The remaining notes are on the crystal's structure and ground state.", "The magnetic order is undecided, since the lowest states are too close to rank with confidence. DFT often gives a metal weak moments that the real one lacks, so this one's may not be real."]}, "run_times": {"this_property": ["Our DFT code, r²SCAN+rVV10 single point with density of states, 2 runs (4 atoms, 10×10×10 k-mesh, 18×18×18 k-mesh for the density of states, spin-polarised): 1.7 to 2.0 min each on 16 vCPUs.", "Of these, the runs added for the analysis of the shells (methods run: r²SCAN+rVV10) used 33 vCPU-minutes.", "Of these, the runs added for the analysis of the Fermi level (methods run: r²SCAN+rVV10) used 28 vCPU-minutes.", "A calculation may also rest on runs that weren't added for it."]}}